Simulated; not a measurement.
{"formula": "Sc2Mn2Co15", "space_group": "R-3m", "property": "magnetocrystalline anisotropy and orbital moments", "method": {"name": "r²SCAN with spin–orbit coupling, in the projected form, by second variation, summed by tetrahedra, without the spins' canting", "program": "dft", "known_error": "On 20 ferromagnetic metals in our tests, given their measured structures and orders, it had the measured easy direction for 16 and the anisotropy constant within a factor of two for 10, but another order can reverse its sign. r²SCAN has no unique form for spins that can tilt. On 60 random magnets with small cells, in the DFT code but with smearing, older PAW data and coarser k-meshes, the spin–orbit part in its multicollinear form, which we trust less, differed from the projected form's by a median of 21%, and had the other sign for 6."}, "notes": ["These values belong to the calculated collinear order, which may well not be the real one, and another order would have others.", "The anisotropy field is 2K/M, the magnetic hardness is √(K/μ₀M²), and the bound on the energy product is for a coercivity as large as that field.", "The anisotropy is for 0 K, and includes the dipolar energy. We haven't tested the orbital moments against measurements.", "An element's sites are numbered as they come in the structure.", "The remaining notes are on the crystal's structure and ground state.", "r²SCAN puts the magnetic metals Cr, Fe and Co too low in energy beside many of their compounds, so one that has been made can seem unstable, most of all where that element is among its competing phases.", "r²SCAN can give a metal moments that are too large, or that the real one lacks, and can choose the wrong order."], "structure": {"cell": {"a": 8.236, "c": 12}, "sites": [["Sc", "6c", 0, 0, 0.3529], ["Mn", "6c", 0, 0, 0.1069], ["Co", "9d", 0.5, 0, 0.5], ["Co", "18f", 0.2881, 0, 0], ["Co", "18h", 0.1617, 0.8383, 0.4794]], "relaxed_in": "r²SCAN", "starting_structure": "a calculated one from the Alexandria database"}, "values": {"anisotropy_constant_MJ_per_m3": 0.68, "anisotropy_energy_meV_per_magnetic_atom": 0.058, "easy_axis": "c", "direction_is_clear_of_the_k_point_error": true, "anisotropy_field_T": 1.1, "magnetic_hardness_parameter": 0.59, "bound_on_the_energy_product_kJ_per_m3": 480, "spin_magnetisation_T": 1.55, "orbital_moments_μB": {"spins along c": {"Sc": -0.019, "Mn": 0.017, "Co1": 0.071, "Co2": 0.088, "Co3": 0.084}, "spins along a": {"Sc": -0.02, "Mn": 0.011, "Co1": 0.072, "Co2": 0.079, "Co3": 0.084}}}, "ground_state": {"method": "r²SCAN", "program": "dft", "energy_above_hull_meV_per_atom": 38, "magnetic_order": "ferromagnetic"}, "notes_on_the_results": {"notes": ["Spin–orbit coupling is added to the collinear state by second variation. In r²SCAN the spin moments within atomic spheres are Sc −0.37, Mn 3.47, Co1 1.81, Co2 1.89, Co3 1.82 μB. The magnetic atoms are taken to be those of Mn, Co1, Co2 and Co3.", "The easy axis is c. Spins at right angles to it, along a, cost 0.058 meV per magnetic atom more, so K = 0.68 MJ/m³, to within about 0.05 from the k-points and how they are summed.", "In meV per magnetic atom, the energy along a less that along c is made of +0.066 from spin–orbit coupling in second variation with smearing, −0.008 from removing the smearing and +0.000 from the dipolar fields between the atoms (without a sample's shape). Half the change in each element's spin–orbit energy is Sc −0.001, Mn +0.019, Co +0.048. That splits what two elements cause together equally between them, and would add up to the first part if second order were exact.", "Orbital moments are means over a site's atoms, projected on orthogonalised (Löwdin) atomic orbitals, in second variation, and positive where parallel to the atom's spin.", "The dipolar part is summed over the spin density of the run without spin–orbit coupling. It leaves out each atom's field on itself, taking an atom to be all the points that lie nearest to it.", "In its projected form, r²SCAN sees the spin density only along the direction that is being tested, so a tilt of the spins away from that direction has no exchange field. Symmetry lets the spins cant when they lie along some of these directions. The projected form leaves out the energy of that canting, which can exceed the whole anisotropy, and reverse its sign.", "The finest k-mesh has 1,400 points. The directions' energies are summed on it by tetrahedra, which have no smearing but converge more slowly with the k-mesh. The density, the spin and orbital moments and the elements' shares have a Gaussian smearing of 0.1 eV. The PAW data and the cutoff, of 561 eV, are the defaults of the DFT code."]}, "run_times": {"this_property": ["r²SCAN single point (19 atoms, 175 k-points, spin-polarised): 19 s on 8 vCPUs (Intel Xeon).", "NumPy and SciPy, dipolar sum over the spin density: 6 s on 8 vCPUs (Intel Xeon).", "r²SCAN single point with force-theorem magnetic anisotropy, continued from the converged state (19 atoms, 175 k-points, 1,400-point k-mesh for the non-self-consistent bands, spin-polarised): 3.9 min on 8 vCPUs (Intel Xeon).", "Together these used 35 vCPU-minutes."]}}